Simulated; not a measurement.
{"formula": "Cu2Br3Cl", "space_group": "C2/m", "property": "magnetic ground state among collinear orders", "method": {"name": "r²SCAN+U+rVV10 (U = 3 eV on Cu)", "program": "dft", "known_error": "It can choose the wrong order, or give one to a crystal that really has none, and on three antiferromagnets of divalent Cu in our tests, r²SCAN with a U made the strongest coupling 1.3 to 1.9 times the measured one. Its competing phases and elements may have used any of our builds. Put on one zero, their energies agreed within 0.13 meV per atom in nine of ten, but about one magnetic run in fifty ended in another state."}, "notes": ["The moments are spins alone, and a site's is that within a sphere whose radius is about 0.4 of its atom's shortest bond.", "A label such as Cu1 counts that element's sites, in the structure's order.", "In our tests on five chlorides and bromides, the gap in r²SCAN with a U was up to 1.5 eV too narrow."], "caution": "Some of these results are doubtful; see the notes after them.", "values": {"magnetic_order": "antiferromagnetic", "kind_of_order_is_decided_in_this_method": true, "net_moment_μB_per_formula_unit": 0.0, "site_moments_μB": {"Cu1": [0.47, -0.47], "Cu2": [0.52, -0.52], "Br1": [0.19, -0.19], "Br2": [0.17, -0.17], "Br3": [0.17, -0.17], "Cl": [0.15, -0.15]}, "list_of_orders": [{"order": "the ground state's order (spins opposed in none of the Cu1–Cu1 pairs at 3.46 Å, none of the Cu1–Cu2 pairs at 3.82 Å, none of the Cu2–Cu2 pairs at 3.92 Å, none of the Cu1–Cu1 pairs at 3.94 Å, none of the Cu1–Cu2 pairs at 6.21 Å and all at 6.23 Å)", "energy_meV_per_magnetic_atom": -8.5}, {"order": "spins opposed in none of the Cu1–Cu1 pairs at 3.46 Å, none of the Cu1–Cu2 pairs at 3.82 Å, all of the Cu2–Cu2 pairs at 3.92 Å, none of the Cu1–Cu1 pairs at 3.94 Å, none of the Cu1–Cu2 pairs at 6.21 Å and none at 6.23 Å", "energy_meV_per_magnetic_atom": -8.1}, {"order": "spins opposed in none of the Cu1–Cu1 pairs at 3.46 Å, all of the Cu1–Cu2 pairs at 3.82 Å, none of the Cu2–Cu2 pairs at 3.92 Å, all of the Cu1–Cu1 pairs at 3.94 Å, all of the Cu1–Cu2 pairs at 6.21 Å and all at 6.23 Å", "energy_meV_per_magnetic_atom": -8.0}, {"order": "parallel spins", "energy_meV_per_magnetic_atom": 0}, {"order": "spins opposed in all of the Cu1–Cu1 pairs at 3.46 Å, half of the Cu1–Cu2 pairs at 3.82 Å, half of the Cu2–Cu2 pairs at 3.92 Å, half of the Cu1–Cu1 pairs at 3.94 Å, half of the Cu1–Cu2 pairs at 6.21 Å and half at 6.23 Å", "energy_meV_per_magnetic_atom": 7.7}]}, "structure": {"cell": {"a": 18.558, "b": 3.46, "c": 11.947, "beta": 131.59}, "sites": [["Cu", "4i", 0.1216, 0, 0.3673], ["Cu", "4i", 0.3765, 0, 0.124], ["Br", "4i", 0.1828, 0, 0.8115], ["Br", "4i", 0.3216, 0, 0.6981], ["Br", "4i", 0.4325, 0, 0.5617], ["Cl", "4i", 0.0696, 0, 0.9323]], "relaxed_in": "r²SCAN+U+rVV10 (U = 3 eV on Cu)", "starting_structure": "a calculated one from the Alexandria database"}, "ground_state": {"method": "r²SCAN+U+rVV10", "program": "dft", "energy_above_hull_meV_per_atom": 8}, "notes_on_the_results": {"notes": ["By their coarse meshes of k-points, the list's energies can be several meV off.", "Spins are parallel out to 3.96 Å, and opposed in all of the Cu1–Cu2 pairs at 6.14 Å and in none at 6.21 Å. The spins form alternating (1 0 −1) layers, 6.0 Å apart.", "This is the lowest state found from 32 collinear starts. The list's distances and energies, per Cu, are from rougher runs with fewer k-points, on the structure relaxed from parallel spins. With the two compared states relaxed and with the full k-points, this state lies 11.4 meV per Cu below parallel spins. The list leaves out further states, from −7.9 up.", "The electrons with a U may settle in several states, and this is the lowest that a search found in this cell."]}}